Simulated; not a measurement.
{"formula": "Mg3Ag12In", "space_group": "P4/mmm", "property": "Bader charges", "method": {"name": "r²SCAN, with Bader's analysis of the density", "program": "our DFT code", "known_error": "In our tests on over 100 crystals, our DFT code's and VASP's mean charges of an element differed by 0.01 e in the median, and by about 0.3 e at most, in perchlorates, where our DFT code's match a calculation with all the electrons."}, "notes": ["Sites are numbered by element in the order of the structure's list, and are given only where an element's atoms differ by 0.05 e or more.", "A Bader charge is not an oxidation state: in a salt it's usually smaller, and in an alloy it also counts how the atoms share the space.", "Our own script averages the atoms' charges, and gives any maximum of the density on a bond between two like atoms of a non-metal or metalloid to those atoms.", "Electrons between the atoms, as in an electride, count as an atom's unless the density has a maximum there."], "structure": {"cell": {"a": 4.149, "c": 16.447}, "sites": [["Mg", "1a", 0, 0, 0], ["Mg", "2g", 0, 0, 0.247], ["Ag", "1c", 0.5, 0.5, 0], ["Ag", "1d", 0.5, 0.5, 0.5], ["Ag", "2h", 0.5, 0.5, 0.2473], ["Ag", "4i", 0, 0.5, 0.1233], ["Ag", "4i", 0, 0.5, 0.3711], ["In", "1b", 0, 0, 0.5]], "relaxed_in": "r²SCAN", "starting_structure": "a calculated one from the Alexandria database"}, "values": {"mean_charges_e": {"Mg": 1.57, "Ag": -0.43, "In": 0.42}, "charges_of_unlike_sites_e": {"Ag1": -0.5, "Ag2": -0.16, "Ag3": -0.5, "Ag4": -0.54, "Ag5": -0.33}, "mean_basin_volumes_Å3": {"Mg": 6.2, "Ag": 20.5, "In": 18.4}}, "ground_state": {"method": "r²SCAN", "program": "our DFT code", "energy_above_hull_meV_per_atom": 5, "magnetic_order": "none"}, "run_times": {"this_property": ["Our DFT code, r²SCAN single point with Bader charges (16 atoms, 768 k-points): 36 s on 16 vCPUs (Intel Xeon)."]}}